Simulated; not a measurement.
{"formula": "Y2Ni3RuGe4", "space_group": "P-4m2", "property": "Mössbauer parameters", "of": {"nucleus": "99Ru"}, "method": {"name": "r²SCAN", "program": "dft", "known_error": "In our tests its isomer shifts missed 11 measured ones by 0.06 mm/s on average, of a range of 1.9."}, "notes": ["The parameters are for atoms at rest. Velocities are for the γ ray of 89.4 keV. The coupling is eQVzz, for the excited level's tabulated quadrupole moment Q of +231 mb (Stone, IAEA, INDC(NDS)-0833, 2021).", "The isomer shift is against Ru metal, from the density at the nucleus by a straight line that is fitted to the measured shifts of 11 sites. Four of those are complex ions, which we calculated in salts of our own choice. We haven't compared this nucleus's calculated couplings with measured ones."], "structure": {"cell": {"a": 4.046, "c": 9.831}, "sites": [["Y", "2g", 0, 0.5, 0.258], ["Ni", "1a", 0, 0, 0], ["Ni", "2g", 0, 0.5, 0.6249], ["Ru", "1b", 0.5, 0.5, 0], ["Ge", "1c", 0.5, 0.5, 0.5], ["Ge", "1d", 0, 0, 0.5], ["Ge", "2g", 0, 0.5, 0.8634]], "relaxed_in": "r²SCAN", "starting_structure": "a calculated one from the Alexandria database"}, "values": {"sites": {"Ru": {"isomer_shift_mm_per_s": -0.37, "quadrupole_coupling_mm_per_s": -0.16, "Vzz_1e21_V_per_m2": -2.06, "asymmetry": 0, "Vzz_axis": "along c"}}}, "ground_state": {"method": "r²SCAN", "program": "dft", "energy_above_hull_meV_per_atom": 0, "magnetic_order": "none"}, "notes_on_the_results": {"notes": ["By Löwdin's projections, Ru's d orbitals hold 7.51 electrons, and dxy + dx²−y² − (dxz + dyz)/2 − dz² is −0.13, with z along the axis of Vzz. These counts move charge from anions to cations, so they compare only between sites with like neighbours, and to about 0.03 electron. A positive imbalance makes Vzz more positive, but uneven p orbitals, which aren't counted, often outweigh it."]}, "run_times": {"this_property": ["r²SCAN single point with electric field gradients (10 atoms, 2,352 k-points): 35 s on 16 vCPUs (AMD EPYC).", "r²SCAN single point with electric field gradients (10 atoms, 1,152 k-points): 77 s on 4 vCPUs (AMD EPYC).", "r²SCAN single point (10 atoms, 576 k-points): 50 s on 4 vCPUs (AMD EPYC).", "Together these used 18 vCPU-minutes."]}}